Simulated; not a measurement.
{"formula": "Mn2NiAuN", "space_group": "P4/mmm", "property": "magnetocrystalline anisotropy and orbital moments", "method": {"name": "r²SCAN with spin–orbit coupling, in the projected form, by second variation, summed by tetrahedra, without the spins' canting", "program": "dft", "known_error": "On 20 ferromagnetic metals in our tests, given their measured structures and orders, it had the measured easy direction for 16 and the anisotropy constant within a factor of two for 10, but another order can reverse its sign. r²SCAN has no unique form for spins that can tilt. On 60 random magnets with small cells, in the DFT code but with smearing, older PAW data and coarser k-meshes, the spin–orbit part in its multicollinear form, which we trust less, differed from the projected form's by a median of 21%, and had the other sign for 6."}, "notes": ["The anisotropy is for 0 K, and includes the dipolar energy. We haven't tested the orbital moments against measurements.", "The remaining notes are on the crystal's structure and ground state.", "r²SCAN can give a metal moments that are too large, or that the real one lacks, and can choose the wrong order.", "r²SCAN's large moments on Mn made several metals' volumes over 5% too large in our tests."], "caution": "Some of these results are doubtful; see the notes after them.", "values": {"anisotropy_constant_MJ_per_m3": 0.37, "anisotropy_energy_meV_per_magnetic_atom": 0.071, "easy_axis": "c", "direction_is_clear_of_the_k_point_error": true, "orbital_moments_μB": {"spins along c": {"Mn": 0.002}, "spins along [110]": {"Mn": -0.005}}}, "structure": {"cell": {"a": 4.02, "c": 3.826}, "sites": [["Mn", "2e", 0, 0.5, 0.5], ["Ni", "1a", 0, 0, 0], ["Au", "1c", 0.5, 0.5, 0], ["N", "1b", 0, 0, 0.5]], "relaxed_in": "r²SCAN", "starting_structure": "a calculated one from the Open Quantum Materials Database"}, "ground_state": {"method": "r²SCAN", "program": "dft", "energy_above_hull_meV_per_atom": 0, "magnetic_order": "antiferromagnetic"}, "notes_on_the_results": {"notes": ["In the calculated order, spins are opposed in all of the Mn–Mn pairs at 2.84 Å and in all at 3.83 Å. The real crystal's pattern can be another.", "Spin–orbit coupling is added to the collinear state by second variation. In r²SCAN the spin moments within atomic spheres are Mn ±3.35 μB.", "The easy axis is c. Spins at right angles to it, along [110], cost 0.071 meV per magnetic atom more, so K = 0.366 MJ/m³, to within about 0.028 from the k-points and how they are summed.", "In meV per magnetic atom, the energy along [110] less that along c is made of +0.010 from spin–orbit coupling in second variation with smearing, +0.011 from removing the smearing and +0.050 from the dipolar fields between the atoms (without a sample's shape). Half the change in each element's spin–orbit energy is Mn +0.105, Ni −0.065, Au −0.061, N −0.002. That splits what two elements cause together equally between them, and would add up to the first part if second order were exact. Here the shares add up to −0.023, which is far from it, so they are at best a rough guide to which element causes the anisotropy.", "Orbital moments are means over a site's atoms, projected on orthogonalised (Löwdin) atomic orbitals, in second variation, and positive where parallel to the atom's spin.", "The elements' parts nearly cancel, so second variation may be far off a self-consistent result.", "The dipolar part is summed over the spin density of the run without spin–orbit coupling. It leaves out each atom's field on itself, taking an atom to be all the points that lie nearest to it. With touching spheres as the atoms, it would be +0.063 meV per magnetic atom, in place of +0.050.", "In its projected form, r²SCAN sees the spin density only along the direction that is being tested, so a tilt of the spins away from that direction has no exchange field. Symmetry lets the spins cant when they lie along some of these directions. The projected form leaves out the energy of that canting, which can exceed the whole anisotropy, and reverse its sign.", "By the DFT code's own check, second variation's spin–orbit part may be off even in sign, through terms of higher order in the coupling or too coarse a k-mesh.", "The finest k-mesh has 10,935 points. The directions' energies are summed on it by tetrahedra, which have no smearing but converge more slowly with the k-mesh. The density, the spin and orbital moments and the elements' shares have a Gaussian smearing of 0.1 eV. The PAW data and the cutoff, of 561 eV, are the defaults of the DFT code."]}, "run_times": {"this_property": ["r²SCAN single point (10 atoms, 405 k-points, spin-polarised): 16 s on 4 vCPUs (Intel Xeon).", "NumPy and SciPy, dipolar sum over the spin density: 4 s on 4 vCPUs (Intel Xeon).", "r²SCAN single point with force-theorem magnetic anisotropy, continued from the converged state, 2 runs (10 atoms, 405 k-points, spin-polarised): 3.4 min (3,240-point k-mesh for the non-self-consistent bands) and 7.2 min (10,935-point k-mesh for the non-self-consistent bands) on 4 vCPUs (Intel Xeon).", "Together these used 44 vCPU-minutes."]}}